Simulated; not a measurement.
{"formula": "Cs2NaVF6", "space_group": "C2/m", "property": "electronic permittivity and Born charges", "method": {"name": "HSE06 perturbation theory, with the ions held, on the structure from r²SCAN+U (U = 1 eV on V), in its magnetic order", "program": "dft", "known_error": "In our tests of HSE06 on 15 magnetic insulators, beside four in which it gave no value or didn't finish, the electronic permittivity was typically 6% from the measured one, and no crystal's mean error was much over 10%, except in two compounds of Eu, whose values were 20 and 51% too high."}, "notes": ["The indices and the reflectance, at normal incidence, hold well below the gap and above the vibrations, and the polarisability is by Clausius and Mossotti's relation. A single permittivity is a mean over directions, and the single index and the reflectance follow from the mean electronic permittivity. The principal indices are listed lowest first, and the birefringence is their spread.", "Tensors have x along a and y in the plane of a and b, and a Born tensor is that of the atom at its site's listed position, with a row for each direction of the field. An element's sites are numbered in the structure's order.", "The structure's stability wasn't tested in HSE06.", "The remaining notes are on the crystal's structure and ground state.", "In our tests on five chlorides and bromides, the gap in r²SCAN with a U was up to 1.5 eV too narrow. We have tested no fluoride, whose gap may be several eV too narrow.", "r²SCAN+U can choose the wrong magnetic order, or give one to a crystal that really has none.", "With a U, an order of the d orbitals can distort a crystal far more than it really does."], "caution": "The crystal's structure or ground state is in some doubt; see the notes after the results.", "structure": {"cell": {"a": 10.87, "b": 6.248, "c": 10.774, "beta": 109.82}, "sites": [["Cs", "4i", 0.1268, 0, 0.3827], ["Cs", "4i", 0.2837, 0, 0.8468], ["Na", "4i", 0.4034, 0, 0.2103], ["V", "2a", 0, 0, 0], ["V", "2d", 0, 0.5, 0.5], ["F", "4i", 0.1848, 0, 0.1107], ["F", "4i", 0.3954, 0, 0.6167], ["F", "8j", 0.0386, 0.223, 0.891], ["F", "8j", 0.1102, 0.2852, 0.6156]], "relaxed_in": "r²SCAN+U (U = 1 eV on V)", "starting_structure": "a calculated one from the Materials Project"}, "values": {"electronic_permittivity": 2.24, "refractive_index": 1.5, "principal_refractive_indices": [1.493, 1.496, 1.499], "birefringence": 0.006, "reflectance_below_the_gap": 0.039, "electronic_polarisability_Å3_per_formula_unit": 12.0, "electronic_permittivity_tensor": [[2.24, 0, 0], [0, 2.25, 0], [0, 0, 2.23]], "born_charges_e": [{"site": "Cs1", "mean": 1.34, "tensor": [[1.34, 0, -0.01], [0, 1.37, 0], [0, 0, 1.31]]}, {"site": "Cs2", "mean": 1.36, "tensor": [[1.38, 0, 0], [0, 1.4, 0], [0, 0, 1.31]]}, {"site": "Na", "mean": 1.14, "tensor": [[1.11, 0, 0], [0, 1.11, 0], [0, 0, 1.21]]}, {"site": "V1", "mean": 3.11, "tensor": [[3.12, 0, -0.02], [0, 3.08, 0], [-0.02, 0, 3.13]]}, {"site": "V2", "mean": 3.13, "tensor": [[3.16, 0, 0.07], [0, 3.17, 0], [0.07, 0, 3.05]]}, {"site": "F1", "mean": -1.16, "tensor": [[-1.37, 0, -0.34], [0, -0.92, 0], [-0.34, 0, -1.18]]}, {"site": "F2", "mean": -1.16, "tensor": [[-1.36, 0, 0.42], [0, -0.95, 0], [0.35, 0, -1.18]]}, {"site": "F3", "mean": -1.16, "tensor": [[-1.06, -0.19, 0.17], [-0.18, -1.28, 0.3], [0.17, 0.31, -1.14]]}, {"site": "F4", "mean": -1.17, "tensor": [[-1.07, 0.17, -0.23], [0.16, -1.28, 0.39], [-0.19, 0.33, -1.15]]}]}, "ground_state": {"method": "r²SCAN+U", "program": "dft", "energy_above_hull_meV_per_atom": 0, "magnetic_order": "ferromagnetic", "kind_of_order_is_decided_in_this_method": false}, "notes_on_the_results": {"notes": ["The remaining notes are on the crystal's structure and ground state.", "The crystal's structure is within 0.1 Å of space group R-3m.", "The crystal's relaxation began in space group R-3m with 20 atoms in the primitive cell, and didn't keep that symmetry.", "The magnetic order is undecided, since the lowest states are too close to rank with confidence."]}, "run_times": {"this_property": ["HSE06 single point (20 atoms, 15 k-points, spin-polarised): 3.6 min on 16 vCPUs (Intel Xeon).", "HSE06 DFPT permittivity and Born charges with their ground state (20 atoms, 15 k-points, further k-points of its own for the field's response, spin-polarised): 2.9 min on 32 vCPUs (AMD EPYC).", "Together these used 2.5 vCPU-hours."]}}